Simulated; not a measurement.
{"material": "amorphous Ge₂₆Se₄₀Te₃₄", "nominal_atomic_percent": {"Ge": 26.0, "Se": 40.0, "Te": 34.0}, "how_its_cells_were_made": "A learned potential (a NEP) cooled 6 melts of about 100 atoms (starting temperature 1200 K) at 0.7 K/ps, under 0.3 GPa, and another, PET-MAD, annealed them. VASP, in r²SCAN+rVV10 without spin, then relaxed each glass's atoms and volume at 0 K. The melts were cooled under a load, which was chosen to bring six trial glasses near their measured densities. So fast a quench leaves more disorder than a real glass has, and the composition may really crystallise or unmix.", "cell": "Number 5 of 6. One cell's values scatter about the glass's.", "atoms_in_the_cell": {"Ge": 26, "Se": 40, "Te": 34}, "structure": {"method": "A learned potential's quench, last relaxed in r²SCAN+rVV10 by our DFT code.", "cubic_cell_side_angstrom": 14.87, "positions_angstrom": {"Ge": [[4.37, 4.45, 3.13], [13.44, 5.88, 13.59], [3.9, 14.76, 11.62], [0.33, 11.53, 4.01], [5.49, 11.09, 0.71], [8.45, 5.48, 7.95], [11.71, 10.77, 3.63], [12.83, 2.08, 3.67], [11.05, 12.37, 12.5], [10.07, 1.11, 13.44], [14.32, 13.61, 12.3], [4.45, 14.17, 0.27], [2.37, 11.66, 6.86], [5.18, 6.47, 1.95], [4.75, 0.9, 3.41], [0.41, 11.18, 9.47], [6.3, 6.56, 5.38], [3.02, 9.71, 2.79], [1.33, 2.54, 4.21], [10.0, 9.43, 10.72], [11.67, 3.57, 11.3], [9.85, 1.92, 7.94], [8.25, 3.26, 12.46], [13.59, 9.77, 12.42], [5.35, 5.63, 13.44], [12.64, 4.91, 1.54]], "Se": [[4.76, 11.26, 3.03], [0.52, 11.43, 12.08], [11.97, 10.64, 13.89], [4.71, 4.79, 5.46], [2.08, 4.27, 2.66], [11.67, 9.9, 5.87], [9.74, 4.88, 11.6], [9.48, 14.57, 8.81], [8.74, 2.67, 14.71], [14.53, 4.37, 0.19], [12.43, 13.54, 10.9], [12.24, 2.0, 12.96], [9.12, 8.01, 12.41], [14.76, 1.2, 2.67], [4.79, 12.31, 6.73], [13.19, 12.56, 3.27], [9.5, 8.77, 8.45], [3.07, 14.72, 2.11], [1.71, 13.14, 4.99], [1.07, 10.72, 1.91], [8.49, 5.67, 5.58], [5.73, 2.74, 2.25], [11.31, 3.05, 2.14], [14.04, 14.35, 14.53], [6.59, 13.39, 0.85], [8.01, 3.24, 8.67], [3.29, 12.26, 14.29], [0.01, 9.56, 5.38], [10.5, 6.63, 8.57], [9.74, 2.03, 5.57], [3.25, 4.7, 14.06], [11.97, 8.87, 2.17], [13.41, 5.19, 11.32], [6.86, 5.78, 0.38], [6.37, 7.9, 3.41], [8.69, 1.13, 11.5], [4.6, 1.09, 13.58], [6.17, 4.13, 11.74], [9.25, 11.66, 11.06], [11.4, 6.15, 14.79]], "Te": [[2.55, 9.08, 5.33], [9.54, 8.08, 2.63], [5.85, 8.38, 7.14], [3.21, 3.56, 10.18], [9.36, 13.02, 6.8], [5.2, 0.64, 9.43], [1.21, 3.61, 8.31], [1.3, 0.95, 14.29], [8.57, 10.26, 1.28], [10.24, 13.7, 14.59], [6.49, 1.09, 6.3], [6.36, 6.51, 9.1], [3.67, 1.41, 5.72], [1.2, 0.57, 11.47], [14.16, 0.39, 8.55], [0.91, 7.43, 9.31], [6.8, 14.34, 4.04], [7.06, 9.28, 13.24], [9.48, 12.05, 3.24], [12.1, 2.98, 8.74], [1.56, 13.6, 8.88], [11.99, 12.06, 7.11], [1.97, 6.02, 7.12], [2.59, 9.56, 9.79], [5.75, 12.81, 9.0], [13.23, 6.25, 3.73], [13.94, 3.96, 5.2], [12.54, 9.15, 10.17], [3.19, 7.84, 1.02], [4.83, 7.9, 12.22], [0.1, 8.0, 13.71], [11.49, 0.28, 4.98], [2.25, 5.66, 11.85], [4.42, 12.21, 11.82]]}}, "density": {"method": "The volume that VASP's r²SCAN+rVV10 gave after the learned potential's quench.", "known_error": "It was about 4% under the measured density in 32 chalcogenide glasses and films.", "g_per_cm3": 4.74}, "thermal_conductivity": {"method": "Calculated by the harmonic theory of Allen and Feldman, in r²SCAN+rVV10 without spin, by our plane-wave PAW DFT code. That relaxed the cell's atoms again at its volume, to 0.003 eV/Å, and found its force constants by perturbation theory, at 300 eV and Γ. They were interpolated to 4×4×4 wavevectors, with the long-ranged forces of the Born charges. A mode's diffusivity sums its couplings to the others by the heat flux, and we gave that sum's delta function a Gaussian's standard deviation of 0.33 meV, which is four spacings of the lower half of the modes. The modes have Bose–Einstein statistics, and the structure is frozen at every temperature. Anharmonicity, the long free paths of sound waves, any electrons' heat and a film's interfaces are left out.", "known_error": "It usually reads low, and it failed its check on changes. For about 35 chalcogenide glasses and films at room temperature, it gave a median of about 0.75 of the measured value, and 0.6 to 1.15 for eight in ten. Most bulk selenides read about 0.7, as did Ge₂Sb₂Te₅, the best-measured film, while one laboratory's films and two Te-rich glasses mostly read high. It followed the changes among bulk Ge–Ga–Se glasses, but among like tellurides it did worse than assuming none. Other temperatures are unchecked, and many such glasses soften or crystallise below 600 K.", "at_300_k_w_per_m_k": 0.121, "along_x_y_and_z_at_300_k_w_per_m_k": [0.111, 0.13, 0.122], "by_temperature_w_per_m_k": {"100 K": 0.112, "150 K": 0.117, "200 K": 0.119, "250 K": 0.12, "300 K": 0.121, "400 K": 0.122, "500 K": 0.122, "600 K": 0.122}}, "dielectric_response": {"method": "Perturbation theory in r²SCAN+rVV10 by our DFT code, on one shifted k-point, with the ions' part from the harmonic modes at Γ. One soft mode can dominate that part in a cell.", "known_error": "These weren't checked against measurements, and defect levels in a quenched cell's gap can inflate them. In 99 chalcogenide cells the electronic constant was a median 6% above that of a method in VASP, and the static one 9%. In this cell, the program warned that the k-points may be too few for this response.", "electronic_dielectric_constant": 9.63, "static_dielectric_constant": 16.2, "mean_born_charges_e": {"Ge": 2.29, "Se": -1.38, "Te": -0.13}}, "run_times": ["r²SCAN+rVV10 relaxation, perturbation theory with a field and Allen–Feldman sums in our DFT code (100 atoms): 2,881 s on 16 vCPUs (AMD EPYC)."]}